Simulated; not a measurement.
{"formula": "B4C", "space_group": "Cm", "property": "relaxed structure and ground state", "method": {"name": "rev-vdW-DF2", "program": "VASP 6.6.1", "in_general": "The crystal is relaxed with density functional theory in VASP, a plane-wave PAW code, using rev-vdW-DF2, a nonlocal van der Waals functional, with spin. DFT starts from a learned potential's guess (PET-MAD or PET-OMat) where that lies near the starting structure, and from the starting structure too where the guess goes far. A few collinear magnetic orders are tried wherever a moment survives, and the relaxation keeps the starting symmetry unless such an order lowers it. All this is at 0 K, for perfectly ordered crystals, without zero-point energy, spin–orbit coupling or a Hubbard U. VASP gives the energies, forces and stresses, and our own optimiser moves the atoms and the cell, with the stress corrected for the finite cutoff.", "caveats": ["Real boron carbide has mostly B₁₁C icosahedra and C–B–C chains, and is rhombohedral because the C takes different places in different icosahedra. In this ordered monoclinic model it always takes the same."]}, "values": {"volume_Å3_per_atom": 7.24, "density_g_per_cm3": 2.54, "formation_energy_eV_per_atom": -0.119, "band_gap_eV": 2.9, "least_direct_gap_eV": 3.15, "magnetic_order": "none"}, "structure": {"cell": {"a": 8.764, "b": 5.599, "c": 5.047, "beta": 118.78}, "sites": [["B", "2a", 0, 0, 0], ["B", "2a", 0.185, 0, 0.6575], ["B", "2a", 0.383, 0, 0.6315], ["B", "2a", 0.6938, 0, 0.8087], ["B", "4b", 0.0245, 0.1626, 0.3245], ["B", "4b", 0.1324, 0.2569, 0.1188], ["B", "4b", 0.2508, 0.2544, 0.5143], ["B", "4b", 0.3567, 0.1612, 0.3039], ["C", "2a", 0.1964, 0, 0.9942], ["C", "2a", 0.5722, 0, 0.9234], ["C", "2a", 0.8179, 0, 0.7009]], "relaxed_in": "rev-vdW-DF2", "starting_structure": "a calculated one from the Materials Project", "before_relaxation": {"space_group": "Cm", "cell": {"a": 8.755, "b": 5.594, "c": 5.046, "beta": 118.8}, "sites": [["B", "2a", 0, 0, 0], ["B", "2a", 0.1852, 0, 0.6566], ["B", "2a", 0.3833, 0, 0.631], ["B", "2a", 0.6939, 0, 0.8082], ["B", "4b", 0.0248, 0.1625, 0.3239], ["B", "4b", 0.1327, 0.2569, 0.1184], ["B", "4b", 0.2509, 0.2544, 0.5141], ["B", "4b", 0.3566, 0.161, 0.3039], ["C", "2a", 0.1964, 0, 0.9943], ["C", "2a", 0.5729, 0, 0.9228], ["C", "2a", 0.8176, 0, 0.7012]]}}, "notes_on_the_results": {"notes": ["Relaxed B₄C: space group Cm, 15 atoms in the primitive cell, 7.24 Å³ per atom, 2.54 g/cm³", "Neighbours: B1 and B6 have 2 C at 1.58 to 1.77 Å and 4 B at 1.75 to 1.80 Å. B2, B3 and B7 have 1 C at 1.60 to 1.65 Å and 5 B at 1.75 to 1.83 Å. B4 has 2 C at 1.43 and 1.44 Å (179° apart). B5 has 6 B at 1.73 to 1.83 Å. B8 has 5 B (1 at 1.73, 1 at 1.79 and 3 at 1.80 Å) and 1 C at 1.77 Å. C1 has 6 B (1 at 1.65, 1 at 1.74 and 4 at 1.77 Å). C2 and C3 have 4 B at 1.43 to 1.61 Å.", "Formation energy: −0.119 eV per atom, from α-rhombohedral B (space group R-3m) and graphite (space group P6_3/mmc).", "Magnetism: no moments survive from a start with parallel spins.", "Band gap (rev-vdW-DF2): 2.90 eV, indirect, from the zone-boundary point k = (1, 0, 0) to the zone-boundary point k = (0, 0, 0.5). The least direct gap is 3.15 eV, at the zone-boundary point k = (0, 0, 0.5). Here k is in the reciprocal axes of the conventional cell."]}, "run_times": {"this_calculation": ["The learned potential PET-MAD, first guess at the structure, which DFT may not use (15 atoms): 10 s on 4 vCPUs (AMD EPYC).", "VASP, rev-vdW-DF2 single point, 2 runs (15 atoms): 26 s (48 k-points, spin-polarised, light settings) and 36 s (189 k-points) on 32 vCPUs (AMD EPYC).", "The learned potential PET-OMat, finite-difference Hessian to precondition DFT's relaxation (15 atoms): 10 s on 4 vCPUs (AMD EPYC).", "VASP, rev-vdW-DF2 relaxation (15 atoms, 48 k-points, 4 steps): 51 s on 32 vCPUs (AMD EPYC).", "VASP, rev-vdW-DF2 single point with band energies (15 atoms, 80 k-points, bands at 174 k-points): 42 s on 32 vCPUs (AMD EPYC).", "Together these used 84 vCPU-minutes."]}}